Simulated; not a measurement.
{"material": "amorphous Sn₆₅Ga₃₅ oxide", "nominal_atomic_percent": {"Ga": 12.39, "O": 64.6, "Sn": 23.01}, "how_its_cells_were_made": "The learned potential PET-MAD-S 1.6 cooled 6 melts of about 98 atoms (starting temperature 3300 to 3900 K) at 74 to 86 K/ps, with its pressure corrected to DFT's, to 45% of their starting temperature, and then to 300 K in a few ps. VASP, in r²SCAN+rVV10 without spin, then relaxed each glass's atoms and volume at 0 K. Springs kept the hot anions from pairing. So fast a quench leaves more disorder than a real glass has, and the composition may really crystallise or unmix.", "cells": 6, "density": {"method": "The volume that VASP's r²SCAN+rVV10 gave after the learned potential's quench.", "known_error": "It was 4% from the measured density (root mean square) in 45 oxide glasses and dense films.", "g_per_cm3": 6.27}, "thermal_conductivity": {"method": "Calculated by the harmonic theory of Allen and Feldman, in r²SCAN+rVV10 without spin, by our plane-wave PAW DFT code. That relaxed each cell's atoms again at its volume, to 0.003 eV/Å, and found its force constants by perturbation theory, at 500 eV and Γ. They were interpolated to 4×4×4 wavevectors, with the long-ranged forces of the Born charges. A mode's diffusivity sums its couplings to the others by the heat flux, and we gave that sum's delta function a Gaussian's standard deviation of 1.1 to 1.2 meV, which is four spacings of the lower half of the modes. The modes have Bose–Einstein statistics, and the structure is frozen at every temperature. Anharmonicity, the long free paths of sound waves, any electrons' heat and a film's interfaces are left out.", "known_error": "It usually reads low, and it failed its check on films. For about 55 bulk oxide glasses at room temperature, it gave a median 0.8 of the measured value, and 0.65 to 1.1 for eight in ten. About a quarter of those were measured as diffusivities, which we multiplied by our own heat capacities. For 19 oxide and nitride films the median was 0.8 too, but that range was 0.5 to 1.6, and it predicted the changes between one laboratory's films no better than assuming none. In–Zn and In–Ga–Zn oxides read 0.45 to 0.75, and no oxide of Hf or Zr could be checked. Other temperatures are nearly unchecked, and the cold values can be much lower still, as Si₃N₄'s was at 100 K.", "numerical_tests": "In tests on three to fourteen oxide cells each, other k-points, a higher cutoff or HSE06 moved the value at 300 K by under 2%. Twice the atoms moved Al₂O₃'s by 2%, and SiO₂'s by −1 ± 8%. VASP's force constants, with our own sum, agreed within 3% in two cells.", "at_300_k_w_per_m_k": 0.836, "its_standard_error_over_the_cells": 0.02, "by_cell_at_300_k_w_per_m_k": {"1": 0.81, "2": 0.818, "3": 0.87, "4": 0.924, "5": 0.779, "6": 0.817}, "thermal_diffusivity_at_300_k_mm2_per_s": 0.331, "by_temperature_w_per_m_k": {"100 K": 0.442, "150 K": 0.598, "200 K": 0.706, "250 K": 0.782, "300 K": 0.836, "400 K": 0.903, "500 K": 0.94, "600 K": 0.962}}, "minimum_thermal_conductivity": {"method": "Cahill and Pohl's formula, for comparison, with the speeds of sound from Voigt's averages of VASP's r²SCAN+rVV10 elastic constants. For those a learned potential proposed how the ions follow a strain.", "known_error": "For about 75 oxides and nitrides, the value at 300 K was a median 1.0 times the measured one, and 0.7 to 1.6 for eight in ten. Such cells' Young's moduli average about a fifth under the measured ones, so the speeds are probably a tenth low.", "longitudinal_and_transverse_speeds_km_per_s": [5.42, 2.83], "at_300_k_w_per_m_k": 1.0, "at_high_temperature_w_per_m_k": 1.2}, "thermodynamics": {"method": "Our harmonic sums over the same r²SCAN+rVV10 modes of our DFT code, at constant volume.", "known_error": "They weren't checked against measurements. They leave out anharmonicity, expansion, the glass transition and the configurational entropy.", "heat_capacity_j_per_g_k": {"100 K": 0.164, "150 K": 0.248, "200 K": 0.315, "250 K": 0.365, "300 K": 0.402, "400 K": 0.45, "500 K": 0.478, "600 K": 0.495}, "vibrational_entropy_at_300_k_j_per_k_and_mole_of_atoms": 19.2, "zero_point_energy_mev_per_atom": 69.9}, "vibrations": {"method": "Our sums over the same harmonic r²SCAN+rVV10 modes and Allen–Feldman diffusivities of our DFT code, with the cells pooled. A participation ratio is 1 where all atoms share a mode's energy equally.", "known_error": "They weren't checked against measurements. In four cells of various glasses, VASP's wavenumbers agreed within about 5 cm⁻¹ (root mean square). So small a cell describes the lowest band poorly, and overstates a localised mode's participation ratio.", "columns": ["per cent of the modes", "their mean diffusivity in mm²/s", "per cent of the conductivity at 300 K", "their mean participation ratio at Γ", "per cent of the infrared intensity at Γ, by the Born charges of every cell"], "by_wavenumber_per_cm": {"0 to 50": [1.1, 1.153, 5.1, 0.15, 0.2], "50 to 100": [6.5, 0.557, 14.3, 0.28, 0.8], "100 to 150": [9.9, 0.441, 17.1, 0.31, 1.9], "150 to 200": [9.5, 0.4, 14.5, 0.38, 3.7], "200 to 250": [9.4, 0.337, 11.7, 0.4, 6.5], "250 to 300": [8.6, 0.281, 8.4, 0.4, 8.1], "300 to 350": [6.9, 0.231, 5.3, 0.36, 8.2], "350 to 400": [5.6, 0.205, 3.6, 0.28, 8.8], "400 to 450": [5.6, 0.232, 3.7, 0.25, 9.3], "450 to 500": [5.8, 0.239, 3.7, 0.26, 10.7], "500 to 550": [5.9, 0.259, 3.7, 0.27, 12.2], "550 to 600": [5.5, 0.236, 2.9, 0.24, 10.1], "600 to 650": [5.0, 0.242, 2.4, 0.24, 7.2], "650 to 700": [5.0, 0.208, 1.9, 0.2, 5.5], "700 to 750": [4.4, 0.153, 1.1, 0.14, 3.0], "750 to 800": [3.2, 0.085, 0.4, 0.08, 2.2], "800 to 850": [1.9, 0.042, 0.1, 0.04, 1.4], "850 to 900": [0.2, 0.009, 0.0, 0.03, 0.1]}}, "dielectric_response": {"method": "Perturbation theory in r²SCAN+rVV10 by our DFT code, on a shifted 2×2×2 mesh, with the ions' part from the harmonic modes at Γ. One soft mode can dominate that part in a cell, so these are medians over every cell.", "known_error": "These weren't themselves checked against measurements. In 356 oxide cells both constants were a median 2% above those of a method in VASP, whose static constant erred by about 25% against measured oxides. That one was 1.6 to 1.8 times too high for five of nine films with much La or Zr, and only 0.4 to 0.6 of the four highest measured constants, those of Nb₂O₅, SrTa₂O₆, LaLuO₃ and a bismuth borate.", "electronic_dielectric_constant": 4.13, "static_dielectric_constant": 14.7, "mean_born_charges_e": {"Ga": 3.09, "O": -2.05, "Sn": 4.11}}, "run_times": ["r²SCAN+rVV10 relaxation, perturbation theory with a field and Allen–Feldman sums in our DFT code, 6 runs (96 to 99 atoms): 575 to 769 s each on 16 vCPUs (AMD EPYC)."]}